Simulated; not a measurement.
{"formula": "AgZnGa2", "space_group": "P4/mmm", "property": "electric field gradients and quadrupole couplings", "method": {"name": "r²SCAN", "program": "dft", "known_error": "In our tests on 74 crystals, 83 quadrupole couplings of various elements lay typically 10% from the measured ones, and within 25% four times in five, though small ones can be far off."}, "notes": ["The gradients are for atoms at rest. Vzz is the tensor's principal value of largest size. A coupling is the size of eQVzz/h, for the isotope's tabulated quadrupole moment Q (Stone, IAEA, INDC(NDS)-0833, 2021)."], "caution": "Some of these results are doubtful; see the notes after them.", "values": {"sites": {"Ag": {"Vzz_1e21_V_per_m2": -0.82, "asymmetry": 0.0}, "Zn": {"Vzz_1e21_V_per_m2": -0.11, "asymmetry": 0.0, "isotope": "67Zn", "quadrupole_coupling_size_MHz": 0.334, "highest_NQR_line_MHz": 0.1}, "Ga": {"Vzz_1e21_V_per_m2": 0.27, "asymmetry": 0.44, "Vzz_axis": "at right angles to c", "isotope": "69Ga", "quadrupole_coupling_size_MHz": 1.13, "highest_NQR_line_MHz": 0.583}}}, "structure": {"cell": {"a": 4.017, "c": 4.102}, "sites": [["Ag", "1a", 0, 0, 0], ["Zn", "1c", 0.5, 0.5, 0], ["Ga", "2e", 0, 0.5, 0.5]], "relaxed_in": "r²SCAN", "starting_structure": "a calculated one from the Alexandria database"}, "ground_state": {"method": "r²SCAN", "program": "dft", "energy_above_hull_meV_per_atom": 132, "magnetic_order": "none"}, "notes_on_the_results": {"notes": ["At Ga, a coarser mesh of k-points changes the gradient by 13%.", "By Löwdin's projections, Ga's p orbital along the axis of Vzz holds 0.74 electrons, and the two across it 0.86 each on average. These counts move charge from anions to cations, so they compare only between sites with like neighbours, and to about 0.03 electron. In our tests an imbalance of under 0.2 electron followed the gradient poorly.", "At Ag and Zn, a coarser mesh of k-points may change the gradient by up to a quarter, or by 0.04 × 10²¹ V/m² where it is small."]}, "run_times": {"this_property": ["r²SCAN single point with electric field gradients (4 atoms, 14,896 k-points): 24 s on 16 vCPUs (Intel Xeon).", "r²SCAN single point with electric field gradients (4 atoms, 5,600 k-points): 30 s on 4 vCPUs (Intel Xeon).", "r²SCAN single point (4 atoms, 3,136 k-points): 20 s on 4 vCPUs (Intel Xeon).", "Together these used 9.7 vCPU-minutes."]}}